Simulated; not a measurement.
{"formula": "Sr2LaSnSe5", "space_group": "Cmc2_1", "property": "Mössbauer parameters", "of": {"nucleus": "119Sn"}, "method": {"name": "r²SCAN+rVV10", "program": "dft", "known_error": "In our tests its isomer shifts missed 27 measured ones by 0.12 mm/s on average, and its splittings were typically a quarter off, and too large for tin(II)."}, "notes": ["The parameters are for atoms at rest. Velocities are for the γ ray of 23.87 keV. The splitting has the sign of eQVzz, for the excited level's tabulated quadrupole moment Q of −132 mb (Stone, IAEA, INDC(NDS)-0833, 2021).", "The isomer shift is against CaSnO₃ or SnO₂, from the density at the nucleus by a straight line that is fitted to the measured shifts of 27 sites. How well it ranks similar crystals hasn't been tested.", "Spin–orbit coupling is left out, which can move the gradients at and beside Sn. In our tests it moved some heavy elements' by next to nothing, and Bi's in Bi₂Se₃ by over half.", "Where the asymmetry is near 1, the signs and Vzz's axis say little."], "structure": {"cell": {"a": 4.456, "b": 18.271, "c": 12.816}, "sites": [["Sr", "4a", 0, 0.1116, 0], ["Sr", "4a", 0, 0.1314, 0.3772], ["La", "4a", 0, 0.2134, 0.6713], ["Sn", "4a", 0, 0.465, 0.2296], ["Se", "4a", 0, 0.0489, 0.62], ["Se", "4a", 0, 0.2852, 0.0147], ["Se", "4a", 0, 0.3202, 0.3238], ["Se", "4a", 0, 0.3727, 0.6854], ["Se", "4a", 0, 0.4923, 0.9226]], "relaxed_in": "r²SCAN+rVV10", "starting_structure": "a calculated one from the Alexandria database"}, "values": {"sites": {"Sn": {"isomer_shift_mm_per_s": 2.78, "quadrupole_splitting_mm_per_s": -1.42, "Vzz_1e21_V_per_m2": 15.1, "asymmetry": 0.94, "Vzz_axis": "at 88° to its shortest bond (to Se)"}}}, "ground_state": {"method": "r²SCAN+rVV10", "program": "dft", "energy_above_hull_meV_per_atom": 100, "magnetic_order": "none"}, "notes_on_the_results": {"notes": ["By Löwdin's projections, Sn's valence shell holds 1.56 s and 1.95 p electrons, of which the p orbital along the axis of Vzz holds 0.60 electrons, and the two across it 0.68 each on average. These counts move charge from anions to cations, so they compare only between sites with like neighbours, and to about 0.03 electron. In our tests an imbalance of under 0.2 electron followed the gradient poorly. In a few test crystals an s electron was worth about +3.6 mm/s of shift, and a p electron −0.4."]}, "run_times": {"this_property": ["r²SCAN+rVV10 single point with electric field gradients, 2 runs (18 atoms): 48 s (432 k-points) and 2.9 min (180 k-points) on 16 vCPUs.", "r²SCAN+rVV10 single point (18 atoms, 180 k-points): 76 s on 16 vCPUs (Intel Xeon).", "Together these used 80 vCPU-minutes."]}}